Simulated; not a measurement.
{"formula": "Sc2MgPt4Al", "space_group": "P4/mmm", "property": "plasma frequency and Fermi velocity", "method": {"name": "r²SCAN", "program": "The DFT code and BoltzTraP2 26.3.1", "known_error": "In our tests on 28 metals, its plasma frequencies missed the measured ones by 13% in the median and were mostly too high, most of all in the magnets Fe and FeSn, at 1.7 and 2.6 times the measured."}, "notes": ["BoltzTraP2 interpolated the bands from 384 irreducible k-points. The sums over the Fermi surface are at 300 K, without spin–orbit coupling. The plasma frequency is Drude's, unscreened. All electrons are taken to have one mean free path λ, which isn't calculated. Correlations that make electrons heavier are left out."], "structure": {"cell": {"a": 4.681, "c": 5.933}, "sites": [["Sc", "1a", 0, 0, 0], ["Sc", "1d", 0.5, 0.5, 0.5], ["Mg", "1b", 0, 0, 0.5], ["Pt", "4i", 0, 0.5, 0.2448], ["Al", "1c", 0.5, 0.5, 0]], "relaxed_in": "r²SCAN", "starting_structure": "a calculated one from the Open Quantum Materials Database"}, "values": {"plasma_frequency_eV": 6.14, "rms_fermi_velocity_1e5_m_per_s": 8.27, "resistivity_times_mean_free_path_1e-16_ohm_m2": 11.1, "lowest_plasma_frequency_eV": 2.25, "highest_plasma_frequency_eV": 7.35, "resistivity_times_mean_free_path_along_best_axis_1e-16_ohm_m2": 7.89, "resistivity_times_mean_free_path_along_worst_axis_1e-16_ohm_m2": 62.9}, "ground_state": {"method": "r²SCAN", "program": "dft", "energy_above_hull_meV_per_atom": 38, "magnetic_order": "none"}, "notes_on_the_results": {"notes": ["The plasma frequency is 7.35 eV in the ab plane and 2.25 along c, with a root mean square of 6.14. On their own k-mesh, these sums have 0.34 states per eV and atom at the Fermi level.", "The resistivity times λ is 7.89 × 10⁻¹⁶ Ω m² in the ab plane and 62.9 along c, with a harmonic mean of 11.1."]}, "run_times": {"this_property": ["r²SCAN single point with band energies, 2 runs (8 atoms, 360 k-points): 11 s (bands at 70 k-points) and 12 s (bands at 164 k-points) on 4 vCPUs (AMD EPYC).", "r²SCAN single point with band energies, 3 runs (8 atoms, 360 k-points): from 10 s (bands at 384 k-points) to 12 s (bands at 320 k-points) on 16 vCPUs (AMD EPYC), summing to 32 s.", "BoltzTraP2, band interpolation and Boltzmann transport, 3 runs (8 atoms, 6 bands): from 7 s (70 irreducible k-points) to 8 s (384 irreducible k-points) on 4 vCPUs (AMD EPYC), summing to 22 s.", "Together these used 12 vCPU-minutes."]}}